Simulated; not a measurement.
{"subject": "Diffusion of one Ag adatom on Au(100)", "series": ["Adatoms on Au(100), in which the adatom changes", "Ag adatoms on metals' fcc (100) faces, in which the substrate's metal changes"], "substrate": "The cell has Au₈₀ and one adatom, in 11.60 × 11.60 Å at 90°, and is 23.7 Å high. It was cut from the fcc crystal (a = 4.101 Å in r²SCAN+rVV10), with close-packed rows along x, and its lowest 32 atoms are held. The clean slab was relaxed in each semilocal method, also from one random shake, which found nothing lower by over 0.02 eV. No other reconstruction was tried, whatever the real face does.", "method": {"r²SCAN+rVV10": "Plane-wave PAW in the DFT code, with a cutoff of 450 eV (the middle of a smooth one), 3 × 3 k-points centred on Γ, Gaussian smearing of 0.15 eV extrapolated to zero, and a dipole correction. Sites and saddles were run without spin, unless a test of each found a lower magnetic state. Each site and saddle is converged to 0.03 eV/Å on DFT's own forces, and each saddle's DFT curvature along its path is negative or nearly zero, unless a doubt says otherwise. Forces had an SCF tolerance of 1e-6 eV an atom, which is looser than the default. Each energy had the default, and the program's search for lower electronic states.", "PBEsol": "Converged in the same way at its own lattice constant (-0.4%), with a cutoff of 420 eV. Its points began at r²SCAN+rVV10's, and it had no search of its own for other sites or paths.", "RPBE": "Converged in the same way at its own lattice constant (+2.4%), with a cutoff of 420 eV. Its points began at r²SCAN+rVV10's, and it had no search of its own for other sites or paths.", "search": "The learned potential PET-MAD-S v1.6.0 and then PET-OMAD-S v1.0.0, corrected to this case's 18 r²SCAN+rVV10 points, proposed the structures. From 5 unlike places it found 1 site and traced 1 path between sites, and 2 exchanges with one surface atom, of which DFT followed the lowest if it came within about 0.6 eV of the hops. Every energy here is DFT's, but which sites a saddle joins, and the stability of each point in other directions, rest on that corrected potential.", "left_out": "The energies have no zero-point or thermal part, and no spin–orbit coupling. The cell is neutral, and the surface has no defects but those named."}, "known_errors": ["Against 87 measured barriers on flat faces, mostly of metals, r²SCAN+rVV10's median error is 26% (0.08 eV), more often too high than too low, which misses our mark of 20%. Between cases that share an adatom or a substrate and differ by over 0.1 eV, it has the right order in 169 of 186 pairs, with a mean error of 47% of the mean difference. The measurements have errors too, and those of different laboratories sometimes differ severalfold. On the 67 that all three have, the median errors are 25% in r²SCAN+rVV10, 26% in PBEsol and 19% in RPBE.", "Against 26 measured adsorption energies of metal atoms, nearly all on metals, r²SCAN+rVV10's median error is 26% (0.53 eV; always guessing the measured median gives 15%), and it binds too strongly in 21. That misses our mark of 10%.", "A harder search from other starts, begun on another potential, was made for 24 random cases of this sort. It changed none of 31 barriers by over 0.03 eV, and 2 more had a value in only one of the searches. Rearranged structures are only met by chance, and it met one over 0.1 eV below the usual search's lowest in 1 of those cases. In one its lowest site was 1.6 eV (20%) higher.", "In 15 random cases on flat metals, two more layers with a finer k-mesh and more vacuum changed barriers by a mean of 0.01 eV (2% of their mean size) and at most 0.03 eV, and adsorption energies by a mean of 0.04 eV (1% or less of their mean size) and at most 0.14 eV. In 1 case the larger cell gave no barrier. In one more the two cells' lowest sites were unlike structures, 2.8 eV apart.", "In 11 random cases on flat metals, a wider cell changed barriers by a mean of 0.01 eV (3% of their mean size) and at most 0.07 eV, and adsorption energies by a mean of 0.04 eV (1% of their mean size) and at most 0.11 eV. In one more the two cells' lowest sites were unlike structures, 1.1 eV apart."], "meanings": "An adsorption energy is from the clean slab and the free atom, and is negative where the atom binds. A barrier for hopping is the highest saddle on the lowest route that was found from the adatom's lowest site to a copy of it, less that site's energy. A structure counts as rearranged, and not as a site, if an atom of the slab has left its place, or if the adatom lies over 2 Å below where it would touch the slab from above (by covalent radii). In an exchange the adatom takes a surface atom's place, and that atom becomes the adatom. Its barrier also counts from the lowest site.", "energies_eV": {"barrier for hopping, in the easiest direction": {"r²SCAN+rVV10": 0.607, "PBEsol": 0.634, "RPBE": 0.448}, "barrier for exchange with a surface atom": {"r²SCAN+rVV10": 0.424, "PBEsol": 0.49, "RPBE": 0.305}, "adsorption energy": {"r²SCAN+rVV10": -2.921, "PBEsol": -2.836, "RPBE": -1.903}}, "agreement_between_methods": ["The barrier for hopping spans 0.186 eV among these 3 methods, or 33% of their mean size.", "The adsorption energy spans 1.018 eV among these 3 methods, or 40% of their mean size.", "Of the easiest hop and exchange, exchange is lower in r²SCAN+rVV10, PBEsol and RPBE.", "They agree on the sign of each energy that more than one of them gives."], "rates_per_second": {"about": "At 25, 100, 250 and 400 °C, for crossing one copy of that saddle from the site that its barrier counts from, by transition-state theory with no tunnelling or recrossing. Every method takes r²SCAN+rVV10's prefactors, which treat the adatom alone, on a held slab, as a quantum harmonic oscillator. The prefactors haven't been checked against measurements, and an error of 0.1 eV in a barrier changes a rate 49-fold at 25 °C and 5.6-fold at 400 °C.", "hopping, in the easiest direction": {"prefactor": "2.7e12, 2.7e12, 2.7e12, 2.7e12 (from vibrations of 3.0, 3.0 and 3.6 THz at the site, and 2.9 and 4.1 THz across the saddle)", "r²SCAN+rVV10": "1.5e2, 1.7e4, 3.8e6, 7.7e7", "PBEsol": "5.2e1, 7.4e3, 2.1e6, 4.8e7", "RPBE": "7.2e4, 2.4e6, 1.3e8, 1.2e9", "fastest_over_slowest": "1.4e3, 3.3e2, 62, 25"}, "exchange with a surface atom": {"prefactor": "2.7e12, 2.7e12, 2.7e12, 2.7e12 (assumed to be that for hopping in the easiest direction, so these rates may be tenfold off or more)", "r²SCAN+rVV10": "1.8e5, 5.1e6, 2.2e8, 1.8e9", "PBEsol": "1.4e4, 6.5e5, 5.1e7, 5.8e8", "RPBE": "1.9e7, 2.1e8, 3.1e9, 1.4e10", "fastest_over_slowest": "1.3e3, 3.2e2, 61, 24"}}, "routes_in_r²SCAN+rVV10": {"barrier for hopping, in the easiest direction": "Routes of this height span the whole plane. On the corrected potential one of them has 1 move, of 2.9 Å, and advances by (0.0, 2.9) Å.", "barrier for exchange with a surface atom": "On the corrected potential the Au atom that is pushed out ends 4.2 Å from where the adatom was."}, "sites_and_saddles_in_r²SCAN+rVV10": {"lowest site": {"place": "a fourfold hollow", "nearest_neighbours_A": "2 Au at 2.72, 2 Au at 2.73", "height_over_the_clean_slab's_outermost_atom_A": 1.69, "most_displaced_atom_of_the_slab": "Au, by 0.11 Å", "adatom's_Bader_charge_e": 0.24, "adatom's_Hirshfeld_moment_muB": 0.0, "change_in_the_work_function_eV": -0.31, "atoms_around_the_adatom_A": "Ag 0.00 0.00 0.00; Au 1.52 -1.52 -1.67; Au 1.52 1.52 -1.67; Au -1.52 -1.52 -1.67; Au -1.52 1.52 -1.67; Au 0.00 0.00 -3.68"}, "saddle of the hop": {"energy_over_the_lowest_site_eV": 0.607, "place": "a bridge", "nearest_neighbours_A": "2 Au at 2.63", "height_over_the_clean_slab's_outermost_atom_A": 2.07, "most_displaced_atom_of_the_slab": "Au, by 0.14 Å", "adatom's_Bader_charge_e": 0.26, "adatom's_Hirshfeld_moment_muB": 0.0, "change_in_the_work_function_eV": -0.45, "adatom's_rough_share_of_the_motion_along_the_path": 0.95, "atoms_around_the_adatom_A": "Ag 0.00 0.00 0.00; Au -1.59 0.00 -2.10; Au 1.59 0.00 -2.10; Au -1.44 2.88 -2.04; Au 1.45 2.88 -2.04; Au -1.44 -2.88 -2.04; Au 1.45 -2.88 -2.04"}, "saddle of the exchange": {"energy_over_the_lowest_site_eV": 0.424, "nearest_neighbours_A": "2 Au at 2.65, 1 Au at 2.66, 1 Au at 2.84, 1 Au at 3.05", "height_over_the_clean_slab's_outermost_atom_A": 1.14, "most_displaced_atom_of_the_slab": "Au, by 1.47 Å, with its neighbours 2 Au at 2.63, 1 Ag at 2.66, 1 Au at 2.87, 1 Au at 2.88 Å", "adatom's_Bader_charge_e": 0.23, "adatom's_Hirshfeld_moment_muB": 0.0, "change_in_the_work_function_eV": -0.1, "adatom's_rough_share_of_the_motion_along_the_path": 0.3, "atoms_around_the_adatom_A": "Ag 0.00 0.00 0.00; Au 2.05 -1.19 -1.18; Au -1.19 2.05 -1.18; Au -1.86 -1.86 -0.34; Au 1.85 1.85 -1.11; Au 0.36 0.36 -3.01; Au 0.44 -2.47 -3.12; Au -2.48 0.44 -3.12"}, "end of the exchange": {"nearest_neighbours_A": "1 Au at 2.72, 1 Au at 2.83, 2 Au at 2.87, 1 Au at 2.90, 1 Au at 2.91, 1 Au at 3.00, 2 Au at 3.10", "height_over_the_clean_slab's_outermost_atom_A": 0.09, "most_displaced_atom_of_the_slab": "Au, by 2.66 Å, with its neighbours 1 Au at 2.69, 2 Au at 2.70, 1 Ag at 2.72 Å", "place": "in the place of the atom that it pushed out", "adatom's_Bader_charge_e": 0.29, "adatom's_Hirshfeld_moment_muB": 0.0, "change_in_the_work_function_eV": -0.09, "atoms_around_the_adatom_A": "Ag 0.00 0.00 0.00; Au -1.60 -1.60 1.52; Au 1.34 1.34 -2.10; Au -0.09 2.86 -0.12; Au 2.86 -0.09 -0.12; Au -1.53 1.32 -2.09; Au 1.32 -1.53 -2.09; Au -1.54 -1.54 -2.05; Au 0.01 -3.10 -0.05; Au -3.10 0.01 -0.05; Au 2.80 2.80 -0.10; Au -2.98 2.83 -0.10; Au 2.83 -2.99 -0.10; Au -0.10 -0.10 -4.16"}}, "clean_surface": {"work_function_eV": {"r²SCAN+rVV10": 5.12, "PBEsol": 5.16, "RPBE": 4.89}, "top_layer's_d_band_centre_from_the_Fermi_level_eV": {"r²SCAN+rVV10": {"Au": -3.55}}}, "free_atom": {"moment_muB": {"r²SCAN+rVV10": 1.0, "PBEsol": 1.0, "RPBE": 1.0}}, "run_times": ["r²SCAN+rVV10 relaxation of a bulk metal in the DFT code (1 atoms): 8 s on 8 vCPUs (AMD EPYC).", "r²SCAN+rVV10 relaxation of a clean slab (80 atoms): 464 s on 16 vCPUs (AMD EPYC).", "search for sites and paths on the learned potential PET-MAD-S v1.6.0 (81 atoms): 184 s on 8 vCPUs (AMD EPYC).", "r²SCAN+rVV10 single points that steer the search in the DFT code, 3 runs (81 atoms): 10 to 20 s each on one H100.", "search for sites and paths on the learned potential PET-OMAD-S v1.0.0, corrected to the DFT points so far, 2 runs (81 atoms): 118 to 132 s each on 8 vCPUs (Intel Xeon).", "r²SCAN+rVV10 points that settle a minimum, and its search for lower states, in the DFT code, 2 runs (81 atoms): 39 to 48 s each on one H100.", "r²SCAN+rVV10 points that settle a saddle, and its search for lower states, in the DFT code, 2 runs (81 atoms): 50 to 63 s each on one H100.", "r²SCAN+rVV10 single point of a clean slab, with the search for lower states, in the DFT code (80 atoms): 709 s on 16 vCPUs (Intel Xeon).", "r²SCAN+rVV10 states of a free atom in the DFT code (1 atoms): 28 s on 8 vCPUs (AMD EPYC).", "r²SCAN+rVV10 single points for the adatom's vibrations in the DFT code, 2 runs (81 atoms): 24 to 25 s each on one H100.", "PBEsol relaxation of a bulk metal in the DFT code (1 atoms): 7 s on 8 vCPUs (AMD EPYC).", "PBEsol relaxation of a clean slab, 2 runs (80 atoms): 29 to 380 s each on 16 vCPUs (AMD EPYC, Intel Xeon).", "PBEsol single point of a clean slab, with the search for lower states, in the DFT code (80 atoms): 315 s on 16 vCPUs (Intel Xeon).", "PBEsol states of a free atom in the DFT code (1 atoms): 9 s on 8 vCPUs (AMD EPYC).", "PBEsol points that settle a minimum, and its search for lower states, in the DFT code (81 atoms): 29 s on one H100.", "PBEsol points that settle a saddle, and its search for lower states, in the DFT code, 2 runs (81 atoms): 29 to 33 s each on one H100.", "RPBE relaxation of a bulk metal in the DFT code (1 atoms): 7 s on 8 vCPUs (AMD EPYC).", "RPBE relaxation of a clean slab, 2 runs (80 atoms): 28 to 1,158 s each on 16 vCPUs (AMD EPYC, Intel Xeon).", "RPBE single point of a clean slab, with the search for lower states, in the DFT code (80 atoms): 595 s on 16 vCPUs (Intel Xeon).", "RPBE states of a free atom in the DFT code (1 atoms): 10 s on 8 vCPUs (AMD EPYC).", "RPBE points that settle a minimum, and its search for lower states, in the DFT code (81 atoms): 34 s on one H100.", "RPBE points that settle a saddle, and its search for lower states, in the DFT code, 2 runs (81 atoms): 38 to 46 s each on one H100."]}